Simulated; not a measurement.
{"formula": "RbGeIO6", "space_group": "P312", "property": "Seebeck coefficient against doping and temperature", "of": {"carriers": "electrons"}, "method": {"name": "Boltzmann equation at a constant relaxation time, on HSE06's bands with spin–orbit coupling, as our own script fitted them to its levels and r²SCAN's", "program": "The DFT code and BoltzTraP2 26.3.1", "known_error": "In our only tests with gaps over 1 eV in r²SCAN, on three oxides and TiCoSb, whose gaps reach 2.2 eV, it fell short of all 14 measured coefficients, typically by a third."}, "notes": ["BoltzTraP2 interpolated the bands from 84 k-points that symmetry leaves distinct, and misses further points near the edges by about 3 meV.", "Each mass is that of one parabolic band with as many electrons and the same conductivity or Seebeck coefficient.", "The values without an axis are for grains of all orientations side by side.", "While one sign of carrier conducts, the coefficient depends on how the relaxation time changes with energy, and not on its length. The second set of values has scattering in proportion to the density of states, which in doped crystals missed measurements by more, nearly always falling short, and sometimes had the wrong sign.", "The highest power factor is sought among the dopings of 10¹⁷ to 10²¹ per cm³ that give the coefficient the carriers' own sign, and leave the Fermi level within 0.5 eV of the gap.", "Doping only moves the Fermi level in the static crystal's bands, which is crude at 10²¹ per cm³. Phonon drag and polarons are left out, and whether the crystal can be so doped or so heated isn't calculated.", "The remaining notes are on the crystal's structure and ground state.", "The gap in r²SCAN is typically 20 to 30% too narrow, by our tests."], "structure": {"cell": {"a": 5.035, "c": 6.434}, "sites": [["Rb", "1a", 0, 0, 0], ["Ge", "1d", "1/3", "2/3", 0.5], ["I", "1f", "2/3", "1/3", 0.5], ["O", "6l", 0.3835, 0.002, 0.6663]], "relaxed_in": "r²SCAN", "starting_structure": "a calculated one from the Materials Project"}, "values": {"net_doping_per_cm3": [1e+18, 1e+19, 1e+20, 1e+21], "seebeck_coefficient_microvolt_per_K": {"300 K": [-435, -242, -86, -23], "600 K": [-528, -332, -153, -44], "900 K": [-585, -388, -201, -64]}, "seebeck_coefficient_with_scattering_by_density_of_states_microvolt_per_K": {"300 K": [-382, -193, -52, -9], "600 K": [-471, -276, -101, -13], "900 K": [-522, -326, -140, -21]}, "seebeck_coefficient_by_axis_microvolt_per_K": {"a": {"300 K": [-436, -243, -88, -26], "600 K": [-531, -334, -156, -49], "900 K": [-590, -393, -206, -69]}, "c": {"300 K": [-431, -238, -81, 6], "600 K": [-517, -320, -138, 2], "900 K": [-563, -365, -174, -7]}}, "conductivity_over_relaxation_time_1e18_per_ohm_m_s": {"300 K": [0.045, 0.45, 4.2, 28], "600 K": [0.042, 0.41, 3.9, 27], "900 K": [0.038, 0.38, 3.6, 26]}, "conductivity_over_relaxation_time_by_axis_1e18_per_ohm_m_s": {"a": {"300 K": [0.054, 0.54, 5.1, 37], "600 K": [0.051, 0.51, 4.9, 36], "900 K": [0.048, 0.47, 4.6, 35]}, "c": {"300 K": [0.026, 0.26, 2.3, 7.8], "600 K": [0.023, 0.23, 2.1, 7.5], "900 K": [0.02, 0.19, 1.8, 7.0]}}, "fermi_level_above_the_conduction_band_bottom_eV": {"300 K": [-0.06, 0.0, 0.11, 0.43], "600 K": [-0.19, -0.06, 0.09, 0.42], "900 K": [-0.34, -0.15, 0.05, 0.41]}, "conductivity_mass_in_electron_masses": {"300 K": [0.63, 0.63, 0.68, 1.0], "600 K": [0.68, 0.68, 0.72, 1.1], "900 K": [0.74, 0.74, 0.78, 1.1]}, "seebeck_mass_in_electron_masses": {"300 K": [0.63, 0.64, 0.65, 0.77], "600 K": [0.65, 0.66, 0.67, 0.75], "900 K": [0.68, 0.68, 0.69, 0.72]}, "highest_power_factor_over_relaxation_time_1e10_W_per_m_K2_s": {"300 K": 3.4, "600 K": 9.2, "900 K": 16}, "doping_at_that_power_factor_per_cm3": {"300 K": 4e+19, "600 K": 1e+20, "900 K": 2e+20}, "seebeck_coefficient_at_that_power_factor_microvolt_per_K": {"300 K": -137, "600 K": -135, "900 K": -145}, "gap_of_these_bands_eV": 4.61}, "ground_state": {"method": "r²SCAN", "program": "dft", "energy_above_hull_meV_per_atom": 19, "magnetic_order": "none"}, "notes_on_the_results": {"notes": ["The bands are r²SCAN's, corrected by a fit to HSE06's own levels at 41 k-points. Near the edges the fit misses a point that is left out of it by about 3 meV, on average.", "The bands have a gap of 4.61 eV, against a gap of 3.46 eV in r²SCAN with spin–orbit coupling.", "Within 0.3 eV of their bottom, the conduction bands have minima at Γ (one valley)."]}, "run_times": {"this_property": ["r²SCAN+SOC single point with band energies, 3 runs (9 atoms, 81 k-points): from 8 s (bands at 40 k-points) to 16 s (bands at 67 k-points) on 16 vCPUs (AMD EPYC), summing to 33 s.", "r²SCAN+SOC single point with band energies, 2 runs (9 atoms, 81 k-points): 13 s (bands at 4 k-points) and 14 s (bands at 9 k-points) on 4 vCPUs (AMD EPYC).", "Gaussian-process model of a hybrid's correction to the bands, 3 runs: 1 to 2 s each on 4 vCPUs (Intel Xeon), summing to 5 s.", "HSE06+SOC single point with band energies, 2 runs (9 atoms, 48 k-points, light settings): 85 s (bands at 14 k-points) and 2.6 min (bands at 18 k-points) on 16 vCPUs.", "BoltzTraP2, band interpolation and Boltzmann transport (9 atoms, 18 bands, 84 irreducible k-points): 10 s on 4 vCPUs (Intel Xeon).", "BoltzTraP2, band interpolation and search for valleys (9 atoms, 18 bands, 84 irreducible k-points): 3 s on 4 vCPUs (Intel Xeon).", "Together these used 76 vCPU-minutes."]}}